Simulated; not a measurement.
{"formula": "Pd2S3", "space_group": "Pmmn", "property": "effective masses", "method": {"name": "r²SCAN+rVV10 without spin–orbit coupling or phonons, as the bare bands' conductivity masses, averaged over each edge's carriers at 300 K", "program": "The DFT code and BoltzTraP2 26.3.1"}, "notes": ["The layers lie in the ab plane.", "A carrier's mass is the harmonic mean over directions.", "The distance to the next band is the least at one k-point, among the states within 0.1 eV of the edge.", "Coordinates of k are in the reciprocal axes of the conventional cell."], "caution": "Some of these results are doubtful; see the notes after them.", "structure": {"origin_choice": 2, "cell": {"a": 5.713, "b": 5.791, "c": 6.409}, "sites": [["Pd", "4c", 0, 0, 0], ["S", "2a", 0.25, 0.25, 0.2001], ["S", "4e", 0.25, 0.0701, 0.7194]], "relaxed_in": "r²SCAN+rVV10", "starting_structure": "a calculated one from the Open Quantum Materials Database"}, "values": {"electron_mass_mₑ": 1.2, "electron_masses_by_direction_mₑ": {"along c": 0.85, "along a": 1.1, "along b": 2.3}, "electron_mass_within_layers_mₑ": 1.4, "electron_density_of_states_mass_mₑ": 2.0, "effective_density_of_conduction_states_at_300_K_per_cm3": 7e+19, "conduction_bottom_at": "zone-boundary point k = (0.5, 0.5, 0.5)", "distance_to_the_next_conduction_band_eV": 0.0, "hole_mass_mₑ": 0.42, "hole_masses_by_direction_mₑ": {"along b": 0.15, "along c": 3.1, "along a": 4.1}, "hole_mass_within_layers_mₑ": 0.29, "hole_density_of_states_mass_mₑ": 1.2, "effective_density_of_valence_states_at_300_K_per_cm3": 3.3e+19, "valence_top_at": "Γ", "distance_to_the_next_valence_band_eV": 0.7}, "ground_state": {"method": "r²SCAN+rVV10", "program": "dft", "energy_above_hull_meV_per_atom": 85, "magnetic_order": "none"}, "notes_on_the_results": {"notes": ["Two bands meet at the conduction bottom.", "The gap of these bands, 0.24 eV, is well under HSE06's with spin–orbit coupling, 1.06, so a light band's mass is probably too light.", "The remaining notes are on the crystal's structure and ground state.", "In r²SCAN+rVV10, a gap as narrow as this crystal's is often half the real one, or less."], "on_the_method": {"known_error": "These bands' gap is far from HSE06's, which our tests don't cover, and a light band's mass can then be off by a factor of two or more."}}, "run_times": {"this_property": ["r²SCAN+rVV10 single point with band energies, 6 runs (10 atoms, 120 k-points): from 7 s (bands at 54 k-points) to 13 s (bands at 320 k-points) on 16 vCPUs (AMD EPYC), summing to 65 s.", "BoltzTraP2, band interpolation and Boltzmann transport (10 atoms, 4 bands, 770 irreducible k-points): 28 s on 4 vCPUs (AMD EPYC).", "Together these used 19 vCPU-minutes."]}}